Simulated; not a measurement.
{"material": "amorphous Si₆₆Al₁₇B₁₇ oxynitride with 54% N", "family": "silicate glasses and oxynitrides", "design": {"base": "Si", "second": "Al", "second_percent": 17, "third": "B", "third_percent": 17, "fourth": null, "fourth_percent": 0, "nitrogen": 54}, "nominal_atomic_percent": {"Al": 6.96, "B": 6.96, "N": 31.88, "O": 27.15, "Si": 27.04}, "method": "One cell of this glass, which learned potentials quenched from the melt and DFT then relaxed. One cell's values scatter about the glass's. Springs kept the hot anions from pairing. So fast a quench leaves more disorder than a real glass has, and the composition may really crystallise or unmix. VASP then calculated the cells in r²SCAN+rVV10 at one k-point, without spin. A cell counts as relaxed if no force is over 0.15 eV/Å. A learned potential proposes how the ions follow a strain or a field, and directions in which it slides are pinned. That can leave one cell's modulus a fifth too high. The moduli are Voigt's averages, an upper bound. Neighbours are counted within 1.32 times the cation's usual distance to its three nearest anions, and their means are over the cations. The mean bond length averages each kind of bond's median. The formation energy is from the elements' crystals and molecules, whose runs had their own cutoff and k-meshes, with no correction. The electrons' responses are plain r²SCAN's. The spectrum is of independent electrons on a finer mesh, with the empty bands raised by HSE06's shift. Tauc's line is fitted where α is 30,000 to 200,000 per cm, and no gap is given where it ends well below the cells' lowest transitions. The index is at 633 nm, from ε∞ in a finite field, with that spectrum's dispersion.", "check_against_measurements": {"summary": "Against measurements on dense films and bulk glasses of oxides and oxynitrides, this method's mean error, and its root-mean-square error in a change, were: density 1% low and 5% (45 cases); Young's modulus 18% low and 21% (29 cases); index 1% high and 3% (34 cases); dielectric constant κ 3% low and 37% (76 cases); Tauc gap 13% low and 23% (31 cases, and 1 with no value). Over amorphous materials of all sorts, they were 1% high and 2% for 50 bond lengths, and 1% high and 13% for 53 coordination numbers. No formation energy or thermal conductivity was compared.", "properties": {"density": {"bar": "met", "least_change_taken_as_resolved": "12%"}, "Young's modulus": {"bar": "missed, with an error in a change of 21% (23% among films), against a bar of 11% and 64% for predicting no change", "least_change_taken_as_resolved": "26%"}, "refractive index": {"bar": "missed, with an error in a change of 4.1% among films, against a bar of 3.5% and 19% for predicting no change", "least_change_taken_as_resolved": "7%"}, "dielectric constant κ": {"bar": "missed, with an error in a change of 37% (45% among films), against a bar of 15% and 90% for predicting no change", "least_change_taken_as_resolved": "45%"}, "Tauc gap": {"bar": "missed, with an error in a change of 23%, against a bar of 9% and 39% for predicting no change", "least_change_taken_as_resolved": "26%"}, "mean bond length": {"bar": "missed, with an error in a change of 2.7% among films, against a bar of 2% and 22% for predicting no change", "least_change_taken_as_resolved": "4%"}, "mean coordination number": {"bar": "missed, with an error in a change of 13% (15% among films), against a bar of 10% and 69% for predicting no change", "least_change_taken_as_resolved": "17%"}}}, "caution": "Some of these results are doubtful; see the notes after them.", "atoms_in_the_cell": {"Al": 7, "B": 7, "N": 32, "O": 27, "Si": 27}, "density_g_per_cm3": 2.697, "youngs_modulus_gpa": 150.629, "mean_coordination": 3.829, "mean_bond_length_angstrom": 1.685, "formation_energy_ev_per_atom": -1.828, "static_dielectric_constant": 6.818, "refractive_index": 1.792, "tauc_gap_ev": 4.96, "bulk_modulus_gpa": 102.072, "shear_modulus_gpa": 60.057, "electronic_dielectric_constant": 3.142, "hse06_gap_between_levels_at_gamma_ev": 4.454, "failures": [], "structure_from_the_learned_potential": {"cubic_cell_side_angstrom": 10.565, "positions_angstrom": {"Al": [[0.355, 7.857, 9.418], [2.193, 2.068, 3.792], [7.278, 4.042, 5.365], [4.908, 6.149, 5.871], [4.936, 7.767, 8.335], [9.656, 8.293, 7.08], [2.85, 9.561, 2.537]], "B": [[3.337, 8.445, 5.121], [1.896, 2.526, 6.001], [6.969, 1.456, 4.062], [3.039, 7.29, 2.819], [7.679, 7.454, 3.574], [6.417, 6.358, 10.093], [1.692, 10.056, 0.245]], "N": [[5.46, 6.176, 7.56], [0.882, 6.176, 5.406], [7.535, 2.464, 0.27], [0.988, 7.913, 7.566], [8.98, 2.252, 6.275], [9.218, 1.638, 8.628], [9.026, 4.164, 9.248], [0.917, 2.732, 5.028], [3.959, 1.008, 7.799], [1.085, 3.995, 9.691], [5.982, 5.328, 4.665], [3.561, 9.007, 8.585], [2.39, 5.974, 2.943], [3.751, 7.939, 1.794], [10.37, 4.398, 7.19], [9.778, 10.129, 3.264], [9.028, 5.053, 0.934], [7.402, 6.532, 2.647], [3.414, 7.233, 5.976], [9.322, 8.2, 1.079], [2.264, 3.054, 7.258], [7.461, 7.197, 10.515], [4.736, 5.405, 2.003], [2.473, 8.203, 3.869], [7.922, 10.232, 10.038], [9.253, 9.904, 6.291], [1.291, 9.585, 1.56], [2.904, 0.443, 0.067], [9.051, 4.5, 4.845], [1.13, 9.49, 9.637], [3.894, 9.685, 5.318], [6.49, 4.945, 9.804]], "O": [[4.966, 2.162, 1.115], [6.386, 8.733, 8.362], [9.687, 1.093, 0.949], [7.465, 0.347, 4.701], [7.1, 0.545, 7.556], [0.315, 6.371, 10.173], [2.224, 5.581, 7.777], [5.097, 3.529, 7.57], [2.775, 3.394, 1.306], [9.268, 8.259, 8.858], [3.348, 0.768, 2.691], [1.068, 1.662, 2.512], [3.341, 3.442, 3.683], [6.746, 3.881, 2.314], [5.435, 0.171, 9.777], [7.993, 8.397, 4.339], [9.308, 2.169, 3.516], [6.789, 1.26, 2.696], [2.897, 1.597, 5.44], [5.128, 6.992, 10.118], [1.808, 10.375, 6.957], [3.019, 5.678, 0.097], [9.086, 6.809, 6.405], [3.615, 3.202, 9.529], [0.016, 7.508, 3.136], [6.623, 2.568, 4.708], [7.454, 4.171, 7.221]], "Si": [[4.165, 6.585, 0.847], [8.685, 0.809, 7.13], [1.917, 9.266, 8.131], [9.797, 2.923, 4.913], [3.49, 1.568, 1.249], [6.667, 10.235, 8.838], [2.607, 4.131, 10.368], [8.665, 1.235, 10.238], [3.934, 0.012, 9.218], [8.726, 9.93, 4.647], [3.784, 2.688, 7.982], [6.158, 5.25, 2.984], [3.287, 0.253, 6.353], [6.492, 2.41, 1.624], [6.115, 4.725, 8.081], [3.313, 4.56, 2.578], [7.891, 4.105, 10.464], [8.387, 8.627, 10.229], [9.901, 5.492, 5.928], [8.489, 6.64, 1.226], [10.428, 8.896, 2.213], [1.925, 6.728, 6.673], [1.261, 6.843, 3.927], [10.226, 4.911, 10.166], [9.104, 3.261, 7.776], [1.277, 4.248, 7.961], [10.114, 1.152, 2.531]]}}, "structure_relaxed_by_dft": {"cubic_cell_side_angstrom": 10.542, "positions_angstrom": {"Al": [[0.322, 7.869, 9.423], [2.209, 2.061, 3.781], [7.262, 4.016, 5.361], [4.912, 6.133, 5.872], [4.922, 7.765, 8.333], [9.62, 8.268, 7.075], [2.864, 9.534, 2.533]], "B": [[3.339, 8.424, 5.113], [1.875, 2.504, 5.986], [6.933, 1.436, 4.051], [3.021, 7.273, 2.807], [7.661, 7.403, 3.608], [6.403, 6.333, 10.059], [1.672, 10.052, 0.242]], "N": [[5.494, 6.192, 7.553], [0.873, 6.17, 5.405], [7.52, 2.44, 0.265], [0.975, 7.895, 7.564], [8.964, 2.247, 6.254], [9.205, 1.623, 8.604], [9.016, 4.13, 9.238], [0.911, 2.709, 5.002], [3.969, 1.012, 7.778], [1.083, 3.972, 9.675], [5.979, 5.31, 4.663], [3.546, 9.0, 8.588], [2.358, 5.955, 2.919], [3.744, 7.936, 1.79], [10.342, 4.399, 7.184], [9.766, 10.115, 3.256], [9.029, 5.036, 0.938], [7.396, 6.504, 2.65], [3.415, 7.22, 5.982], [9.312, 8.187, 1.062], [2.245, 3.03, 7.244], [7.443, 7.157, 10.506], [4.733, 5.405, 2.002], [2.453, 8.178, 3.866], [7.899, 10.214, 10.025], [9.241, 9.88, 6.279], [1.301, 9.56, 1.557], [2.882, 0.47, 0.06], [9.027, 4.492, 4.832], [1.094, 9.504, 9.61], [3.909, 9.657, 5.295], [6.472, 4.917, 9.789]], "O": [[4.936, 2.179, 1.121], [6.377, 8.721, 8.372], [9.691, 1.077, 0.936], [7.448, 0.335, 4.693], [7.078, 0.556, 7.54], [0.318, 6.356, 10.125], [2.234, 5.558, 7.756], [5.062, 3.566, 7.499], [2.765, 3.392, 1.302], [9.219, 8.244, 8.835], [3.35, 0.766, 2.696], [1.087, 1.683, 2.485], [3.358, 3.435, 3.67], [6.744, 3.869, 2.285], [5.421, 0.195, 9.773], [7.996, 8.374, 4.327], [9.288, 2.177, 3.478], [6.749, 1.234, 2.685], [2.897, 1.589, 5.421], [5.111, 6.984, 10.091], [1.827, 10.344, 6.925], [3.009, 5.67, 0.106], [9.04, 6.792, 6.397], [3.622, 3.211, 9.496], [10.541, 7.483, 3.119], [6.596, 2.556, 4.693], [7.443, 4.137, 7.219]], "Si": [[4.159, 6.583, 0.845], [8.671, 0.804, 7.111], [1.903, 9.252, 8.121], [9.772, 2.918, 4.883], [3.461, 1.579, 1.253], [6.651, 10.231, 8.831], [2.606, 4.126, 10.342], [8.659, 1.227, 10.215], [3.921, 0.034, 9.21], [8.715, 9.904, 4.638], [3.779, 2.689, 7.946], [6.154, 5.228, 2.977], [3.314, 0.252, 6.326], [6.47, 2.391, 1.61], [6.105, 4.719, 8.071], [3.31, 4.562, 2.574], [7.878, 4.084, 10.453], [8.331, 8.599, 10.208], [9.869, 5.482, 5.919], [8.488, 6.624, 1.236], [10.411, 8.881, 2.201], [1.918, 6.719, 6.671], [1.244, 6.824, 3.92], [10.206, 4.895, 10.147], [9.081, 3.249, 7.756], [1.273, 4.233, 7.948], [10.112, 1.153, 2.516]]}}, "notes_on_the_results": {"known_limit": "Over the 6 cells of amorphous Si₆₆Al₁₇B₁₇ oxynitride with 54% N, 4 of the 42 B atoms have only two neighbours. The learned potential's fast quench often leaves such atoms, so boron's coordination here, and the properties that depend on it, needn't be a real glass's."}, "run_times": ["melt and quench on the learned potential PET-MAD-S 1.6 (with VASP's single points, to correct its pressure), 6 runs (100 to 103 atoms): 5,134 to 7,216 s each on 4 vCPUs (AMD EPYC, Intel Xeon).", "r²SCAN+rVV10 relaxation in VASP, 6 runs (100 to 103 atoms): 331 to 563 s each on 16 vCPUs (AMD EPYC).", "r²SCAN response to a field in VASP, 4 runs (100 atoms): 683 to 970 s each on 16 vCPUs (AMD EPYC).", "r²SCAN+rVV10 force constants in VASP, 4 runs (100 atoms): 319 to 556 s each on 16 vCPUs (AMD EPYC, Intel Xeon).", "r²SCAN+rVV10 elastic constants in VASP, 6 runs (100 to 103 atoms): 364 to 591 s each on 16 vCPUs (AMD EPYC, Intel Xeon).", "HSE06 levels in VASP, 4 runs (100 atoms): 80 to 156 s each on 16 vCPUs (AMD EPYC, Intel Xeon).", "r²SCAN optical spectrum in VASP, 4 runs (100 atoms): 317 to 513 s each on 16 vCPUs (AMD EPYC, Intel Xeon)."]}